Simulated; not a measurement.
{"formula": "CsAuBr3", "space_group": "I4/mmm", "property": "the gap and the moments in a hybrid functional", "method": {"name": "a hybrid functional, starting from the crystal as relaxed in r²SCAN+rVV10", "program": "dft", "settings": {"hybrid": "r2SCANh"}, "run_in": "r²SCANh", "as_run": ["The DFT code calculated the crystal as relaxed in r²SCAN+rVV10, with no atom moved, in r²SCANh, which has 10% exact exchange at every range, with the rest of exchange and correlation from r²SCAN."], "in_general": "Bands and any moments are made self-consistent in the hybrid from the ground state's magnetic order, with atoms held and without spin–orbit coupling. The less a crystal screens, the more exact exchange it needs. In our tests against 125 nonmagnetic solids' measured gaps, HSE06 was mostly nearer where PBE0 gave under 5 eV, which averaged 0.5 too wide. PBE0 was nearer above. Beyond 6.5 eV both fell short. The DFT code gives the levels and the moments, and our own scripts find the band edges among them."}, "notes": ["The DFT code calculated the crystal as relaxed in r²SCAN+rVV10, with no atom moved, in r²SCANh, which has 10% exact exchange at every range, with the rest of exchange and correlation from r²SCAN."], "values": {"band_gap_by_r²SCANh_in_eV": 0.75}, "structure": {"cell": {"a": 7.677, "c": 11.26}, "sites": [["Cs", "4d", 0, 0.5, 0.25], ["Au", "2a", 0, 0, 0], ["Au", "2b", 0, 0, 0.5], ["Br", "4e", 0, 0, 0.2174], ["Br", "8h", 0.2704, 0.2704, 0]], "relaxed_in": "r²SCAN+rVV10", "starting_structure": "a calculated one from the Materials Project"}, "notes_on_the_results": {"notes": ["Band gap (r²SCANh): 0.75 eV, indirect, from a point near k = (0.4, 0, 0) to a point near k = (0.49, 0, 0.08). At their nearest, the two edges' k-points lie 0.09 Å⁻¹ apart. The least direct gap is 0.79 eV, at a point near k = (0.45, 0, 0.03). r²SCAN+rVV10's own gap is 0.42 eV, and its least direct gap is 0.46 eV. Here k is in the reciprocal axes of the conventional cell."]}, "run_times": {"this_calculation": ["r²SCANh single point (10 atoms, 75 k-points): 18 s on 16 vCPUs (AMD EPYC).", "r²SCANh single point with band energies (10 atoms, 75 k-points, bands at 3 k-points): 42 s on 16 vCPUs (AMD EPYC).", "Together these used 16 vCPU-minutes."]}}